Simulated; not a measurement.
{"formula": "Ti6ZnGe3", "space_group": "Cmcm", "property": "a calculation that gave no result", "of": {"calculation": "magnetocrystalline anisotropy", "settings": {"functional": "r2SCAN", "self-consistent": false}}, "method": {"name": "magnetocrystalline anisotropy, for the crystal as relaxed in r²SCAN", "program": "dft"}, "notes": ["The remaining notes are on the crystal's structure and ground state.", "r²SCAN can give a metal moments that are too large, or that the real one lacks, and can choose the wrong order."], "structure": {"cell": {"a": 9.725, "b": 9.583, "c": 6.912}, "sites": [["Ti", "8e", 0.1741, 0, 0], ["Ti", "8f", 0, 0.33, 0.0008], ["Ti", "8g", 0.2488, 0.2497, 0.25], ["Zn", "4c", 0, 0.8695, 0.25], ["Ge", "4c", 0, 0.1259, 0.25], ["Ge", "8g", 0.1309, 0.5005, 0.25]], "relaxed_in": "r²SCAN", "starting_structure": "a calculated one from the Alexandria database"}, "ground_state": {"method": "r²SCAN", "program": "dft", "energy_above_hull_meV_per_atom": 82, "magnetic_order": "antiferromagnetic"}, "notes_on_the_results": {"notes": ["The anisotropy is not settled, since the spins' response to spin–orbit coupling could not be solved."]}, "run_times": {"this_calculation": ["r²SCAN single point with force-theorem magnetic anisotropy, stopped by an error (20 atoms, 128 k-points, spin-polarised): 4.5 min on 16 vCPUs (Intel Xeon)."]}}